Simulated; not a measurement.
{"formula": "Sc2HfZr", "space_group": "Pmm2", "property": "optical response and colour of a metal", "method": {"name": "r²SCAN", "program": "dft", "known_error": "In our tests on 21 metals, its reflectance near 633 nm missed the measured one by 4 percentage points in the median, but by 19 to 28 in copper, TiN and AuAl₂, and in an earlier test by 38 in VN."}, "notes": ["The spectrum is that of independent particles, without local fields or spin–orbit coupling. The free electrons' damping isn't calculated, but taken as 0.1 eV. The transitions between bands are smeared by 0.1 eV, and their lifetimes, which would smooth peaks and dips, are left out.", "A reflectance is a flat surface's at normal incidence, and the colour is that of its mirror reflection in daylight. They and ε are means over polarisations. The film is free-standing and has that mean ε, and the sunlight is AM1.5G. The sphere is far smaller than the wavelength, and a value for a range is a mean over photon energy.", "The lowest plasmon is taken as the first energy at which ε₁ rises through zero with an ε₂ under 2, or under 5 if that zero is sharp. The strongest peak of energy loss can lie far higher. Over 8 eV ε₁ often grazes zero, so the plasmon can be many eV wide, and another zero could have counted. Its energy hasn't been tested against measurement."], "structure": {"cell": {"a": 3.236, "b": 4.501, "c": 6.52}, "sites": [["Sc", "1a", 0, 0, 0], ["Sc", "1d", 0.5, 0.5, 0.2722], ["Hf", "1a", 0, 0, 0.5214], ["Zr", "1d", 0.5, 0.5, 0.7451]], "relaxed_in": "r²SCAN", "starting_structure": "a calculated one from the Alexandria database"}, "values": {"unscreened_plasma_energy_of_free_electrons_eV": 3.06, "least_unscreened_plasma_energy_over_polarisations_eV": 2.62, "polarisation_of_plasmon_and_onset": "along a", "lowest_plasmon_eV": 14.84, "interband_onset_eV": null, "reflectance_percent": {"450 nm": 45, "550 nm": 53, "633 nm": 58, "650 nm": 59}, "permittivity_at_633_nm": {"ε1": -5.8, "ε2": 15}, "interband_ε2": {"0.5 eV": 78, "0.75 eV": 61, "1 eV": 43, "1.25 eV": 33, "1.5 eV": 24, "2 eV": 15, "3 eV": 12, "5 eV": 5.6}, "plasmonic_quality_−ε1/ε2_at_633_nm": 0.38, "colour_CIELAB": {"L*": 78, "a*": 1, "b*": 8, "C*": 8}, "sunlight_absorbed_by_an_opaque_piece_percent": 39, "daylight_through_a_10_nm_film_percent": 32, "width_of_hyperbolic_range_eV": 0.0, "absorption_of_a_small_sphere_in_water_um2_per_um3": {"400 to 700 nm": 20, "700 to 1350 nm": 5.1}, "mean_interband_ε2_from_800_to_2500_nm": 46}, "ground_state": {"method": "r²SCAN", "program": "dft", "energy_above_hull_meV_per_atom": 83, "magnetic_order": "none"}, "notes_on_the_results": {"notes": ["The free electrons' plasma energy is 3.06 eV (3.7 along a, 2.7 along b and 2.6 along c). The plasmon is given for light polarised along a, where the crystal conducts best. That polarisation's ε₁ first rises through zero at 2.71 eV, but with an ε₂ of 11 that is too damped to count as a plasmon. The lowest zero that is sharp, or has little loss, is the plasmon at 14.84 eV. By axis, the lowest plasmons are: none under 8 eV (a zero at 2.71 eV is too damped) along a, none under 8 eV (a zero at 2.57 eV is too damped) along b and 7.02 eV (a zero at 0.40 eV is too damped) along c.", "For light polarised along a, the ε₂ of the transitions between bands is already over 1 at 0.3 eV, the lowest energy that is looked at, so no onset is given. A clear window, in which it stays under 1 just above the plasmon, is looked for only where the plasmon lies under 5 eV.", "At 633 nm, depending on the polarisation, it reflects 58% along a, 53% along b and 62% along c, a contrast of 9 points.", "The absorption of a small sphere of it in water has no strong, clear peak between 0.5 and 5 eV, but rises to 97 μm² per μm³ by 5 eV. The sphere's plasmon needs ε₁ near −3.5 and a small ε₂.", "From 2.57 eV to 2.85 eV, ε₁ is negative for one polarisation and positive for another, and that is the widest of several such stretches. But to count as hyperbolic it has to be larger in size than ε₂ in both, and no such range is 0.05 eV wide. Within that stretch it comes nearest at 2.64 eV, where ε is −0.55 + 11i along a, 0.28 + 13i along b and −1.6 + 9.8i along c."]}, "run_times": {"this_property": ["r²SCAN single point with independent-particle optics (4 atoms, 600 k-points, 300-point k-mesh for the optics, 80 bands, k·p interpolation between the k-points): 52 s on 4 vCPUs (Intel Xeon)."]}}